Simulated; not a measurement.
{"formula": "LaAlSi", "space_group": "I4_1md", "property": "Bader charges", "method": {"name": "r²SCAN, with Bader's analysis of the density", "program": "our DFT code", "known_error": "In our tests on over 100 crystals, our DFT code's and VASP's mean charges of an element differed by 0.01 e in the median, and by about 0.3 e at most, in perchlorates, where our DFT code's match a calculation with all the electrons."}, "notes": ["A Bader charge is not an oxidation state: in a salt it's usually smaller, and in an alloy it also counts how the atoms share the space.", "Our own script averages the atoms' charges, and gives any maximum of the density on a bond between two like atoms of a non-metal or metalloid to those atoms.", "Electrons between the atoms, as in an electride, count as an atom's unless the density has a maximum there."], "values": {"mean_charges_e": {"La": 1.35, "Al": 0.99, "Si": -2.34}, "mean_basin_volumes_Å3": {"La": 23.5, "Al": 13.8, "Si": 31.7}}, "structure": {"cell": {"a": 4.338, "c": 14.659}, "sites": [["La", "4a", 0, 0, 0], ["Al", "4a", 0, 0, 0.4167], ["Si", "4a", 0, 0, 0.5836]], "relaxed_in": "r²SCAN", "starting_structure": "a calculated one from the Materials Project"}, "ground_state": {"method": "r²SCAN", "program": "our DFT code", "energy_above_hull_meV_per_atom": 0, "magnetic_order": "none"}, "run_times": {"this_property": ["Our DFT code, r²SCAN single point with Bader charges (6 atoms, 800 k-points): 29 s on 4 vCPUs (AMD EPYC)."]}}